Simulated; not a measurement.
{"formula": "Ba2AuHfTe5", "space_group": "Cmc2_1", "property": "electric field gradients and quadrupole couplings", "method": {"name": "r²SCAN+rVV10", "program": "dft", "known_error": "These runs use's own PAW data, which differ from the ground state's."}, "notes": ["The gradients are for atoms at rest. Vzz is the tensor's principal value of largest size. A coupling is the size of eQVzz/h, for the isotope's tabulated quadrupole moment Q (Stone, IAEA, INDC(NDS)-0833, 2021). A site's number counts its element's sites in the structure's order.", "Spin–orbit coupling is left out, which can move the gradients at and beside Au, Hf and Te. In our tests it moved some heavy elements' by next to nothing, and Bi's in Bi₂Se₃ by over half."], "caution": "Some of these results are doubtful; see the notes after them.", "values": {"sites": {"Ba1": {"Vzz_1e21_V_per_m2": -5.58, "asymmetry": 0.84, "isotope": "137Ba", "quadrupole_coupling_size_MHz": 31.8, "highest_NQR_line_MHz": 17.7}, "Ba2": {"Vzz_1e21_V_per_m2": -2.37, "asymmetry": 0.94, "isotope": "137Ba", "quadrupole_coupling_size_MHz": 13.5, "highest_NQR_line_MHz": 7.7}, "Au": {"Vzz_1e21_V_per_m2": 28.2, "asymmetry": 0.57, "Vzz_axis": "at 90° to its shortest bond (to Te)", "isotope": "197Au", "quadrupole_coupling_size_MHz": 373, "highest_NQR_line_MHz": 197}, "Hf": {"Vzz_1e21_V_per_m2": -9.95, "asymmetry": 0.05, "isotope": "177Hf", "quadrupole_coupling_size_MHz": 811, "highest_NQR_line_MHz": 174}, "Te1": {"Vzz_1e21_V_per_m2": -33.6, "asymmetry": 0.66}, "Te2": {"Vzz_1e21_V_per_m2": -12.5, "asymmetry": 0.84}, "Te3": {"Vzz_1e21_V_per_m2": -10.3, "asymmetry": 0.68}, "Te4": {"Vzz_1e21_V_per_m2": -4.47, "asymmetry": 0.65}, "Te5": {"Vzz_1e21_V_per_m2": 34.0, "asymmetry": 0.43}}}, "structure": {"cell": {"a": 4.326, "b": 20.382, "c": 13.726}, "sites": [["Ba", "4a", 0, 0.117, 0], ["Ba", "4a", 0, 0.1252, 0.3894], ["Au", "4a", 0, 0.4631, 0.0822], ["Hf", "4a", 0, 0.2141, 0.6887], ["Te", "4a", 0, 0.0673, 0.6872], ["Te", "4a", 0, 0.2873, 0.0448], ["Te", "4a", 0, 0.2971, 0.3293], ["Te", "4a", 0, 0.3527, 0.6924], ["Te", "4a", 0, 0.4951, 0.4017]], "relaxed_in": "r²SCAN+rVV10", "starting_structure": "a calculated one from the Alexandria database"}, "ground_state": {"method": "r²SCAN+rVV10", "program": "dft", "energy_above_hull_meV_per_atom": 57, "magnetic_order": "none"}, "notes_on_the_results": {"notes": ["By Löwdin's projections in the DFT code, Au's d orbitals hold 9.68 electrons, and dxy + dx²−y² − (dxz + dyz)/2 − dz² is −0.15, with z along the axis of Vzz. These counts move charge from anions to cations, so they compare only between sites with like neighbours, and to about 0.03 electron. A positive imbalance makes Vzz more positive, but uneven p orbitals, which aren't counted, often outweigh it.", "The gradient at Au is less sure than the known error says. Those of linear gold(I) were 11 to 38% too small, and those of square-planar gold(III) up to 1.9 mm/s off, most of all where the measured one is near zero.", "At Ba1, Ba2, Hf, Te1, Te2, Te3, Te4 and Te5, a coarser mesh of k-points may change the gradient by up to a quarter, or by 0.04 × 10²¹ V/m² where it is small.", "Where the asymmetry is near 1, Vzz's sign and axis say little."]}, "run_times": {"this_property": ["r²SCAN+rVV10 single point with electric field gradients (18 atoms, 432 k-points): 75 s on 16 vCPUs (Intel Xeon).", "r²SCAN+rVV10 single point with electric field gradients on a coarser k-mesh as a check (18 atoms, 144 k-points): 3.1 min on 4 vCPUs (Intel Xeon).", "r²SCAN+rVV10 single point (18 atoms, 144 k-points): 93 s on 16 vCPUs (Intel Xeon).", "Together these used 57 vCPU-minutes."]}}